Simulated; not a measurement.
{"fragment": "SiH(CH3)3", "formula": "SiC3H10", "covered_by": "Si*, 8 in the cell, or 7.8 a nm²", "face": "Ir(111)", "about": "Part of a network of reactions for the thermal atomic layer deposition of Ir on itself. The slab was cut from the crystal at rev-vdW-DF2's lattice (a = 3.859 Å), and is 11.1 Å thick, with its lowest 67% of atoms held. In rev-vdW-DF2's tests of this slab with Cl, CO and an adatom, a finer k-mesh than the energies' moved an energy of adsorption by up to 0.02 eV (1.0%), a wider cell (where the site was the same) by 0.05 eV (2.3%), and more held layers by 0.06 eV (2.9%), where the percentages are of those energies' mean size.", "method": "Plane-wave PAW DFT in our DFT code. rev-vdW-DF2 made the structures and vibrations, from starts that learned potentials proposed, and r²SCAN+rVV10, optB88-vdW and RPBE are single points on those structures. optB88-vdW is close kin to rev-vdW-DF2, so their agreement shows little. RPBE has no dispersion, so it binds large fragments too weakly, to the slab and to each other. A star marks what is adsorbed. Energies are electronic, with no zero-point energy unless they say so. PET-MAD ran with D3 dispersion. The slab is Ir96, with its lowest 64 atoms held, in a cell of 1.03 nm² by 32.5 Å, with a dipole correction. Its k-mesh is 2×2 shifted for structures and 3×3 shifted for energies, which are extrapolated from a Gaussian smearing of 0.2 eV. Each energy had a search for lower electronic states. rev-vdW-DF2's also tested for a magnet, and the other methods have spin only where it found one. In a bond or a structure the slab's atoms are marked (s) and the layer's (l), and z is from the slab's highest atom under the layer alone. Atoms count as bonded within 1.22 times the sum of their covalent radii plus 0.1 Å, and hollows of different stacking aren't told apart. Wavenumbers are with the slab held still, so by the reduced mass the stretch of a bond to one of its atoms is too low, by up to about half where that atom is much the lighter. The layer is held still too, so the stretch of a heavy atom's bond to one of its light atoms can be several times too low. The layer serves as the surface. Its atoms stay near their places in the lowest arrangement found in which all touch the slab, and none of the slab's moves by over about 1.8 Å. Each energy is taken against that layer alone. Whatever the equation names is added to the whole layer. Whether such a layer would form, or last at a process's temperature, isn't tested here.", "the_layer_alone_in_rev-vdW-DF2": {"copies_by_their_bonds": {"Si to 3 Ir": 8}, "contacts_of_bonding_length_between_copies": {"Si–Si": 8}}, "known_errors": ["Against 9 binding energies of H, O and small molecules on Ru, Rh and Ir, derived from measurements, the mean absolute error was 0.33 eV (29% of the mean size) in rev-vdW-DF2, 0.49 (43%) in r²SCAN+rVV10, 0.33 (29%) in optB88-vdW and 0.29 (25%) in RPBE. In rev-vdW-DF2, all of them were too strong. RPBE's error is mostly that of NH₃ and two alkanes, which it binds too weakly or not at all. In rev-vdW-DF2, 7 differences between them of over 0.2 eV (0.61 on average) were 25% off, and 100% had the right sign. So rev-vdW-DF2 missed our pass mark (0.2 eV and 25%, with differences under 50% off and 85% right in sign). Trends between faces are barely tested. No measured case had a halogen, a precursor or a large ligand, or was on Mo or a compound.", "That check is of clean faces. Among spectators only two values were checked, water's binding among O on Ru and CO's barrier to burning among O on Rh (with 0.44 of a layer, against the measured 0.5), and the mean absolute error was 0.18 eV (20% of the mean size) in rev-vdW-DF2, 0.33 (37%) in r²SCAN+rVV10, 0.18 (21%) in optB88-vdW and 0.27 (30%) in RPBE. These are too few for a pass.", "A lower arrangement may exist. A fragment that is no step's reactant has seldom had such a start.", "Of 161 random states and tops on covered faces, a search twice as long from another seed found one lower by over 0.1 eV for 29 (18%), by 1.12 eV at most, and only a higher one for 25. It found one for 1 of the 2 that had none.", "In 14 random cases with no spin in the narrower cells, VASP's r²SCAN+rVV10 gave the saddles' heights over their two ends within 0.008 eV of this program's on average (1.0% of their mean size), and 0.04 eV at worst."], "search": "The learned potential PET-MAD relaxed 112 starts, and then 64 changes to the lowest. The starts brought the free molecule down onto the layer, so a lower form may lie behind a barrier. Another learned potential relaxed the lowest again, with more starts. DFT relaxed 5 of the proposed structures.", "reaction": "SiH(CH3)3(g) → SiH(CH3)3*", "its_energy_eV": {"covered": {"rev-vdW-DF2": -0.4, "r²SCAN+rVV10": -0.43, "optB88-vdW": -0.5, "RPBE": 0.22, "range": "0.72 eV, 186% of their mean size (0.10 eV without RPBE)", "signs": "differ, but only by RPBE's"}, "clean": {"rev-vdW-DF2": -0.43, "r²SCAN+rVV10": -0.56, "optB88-vdW": -0.55, "RPBE": 0.34}}, "rise_from_the_clean_face_eV": {"rev-vdW-DF2": 0.04, "r²SCAN+rVV10": 0.13, "optB88-vdW": 0.04, "RPBE": -0.12, "range": "0.25 eV, of values near zero (0.09 eV without RPBE)", "signs": "differ, but only by RPBE's"}, "in_rev-vdW-DF2": {"bonded": "no bond to the slab", "bonded_on_the_clean_face": "no bond to the slab", "bonds_to_the_slab_Å": "none, and the nearest contact is 2.97 Å", "own_bonds_Å": {"C1–Si5": 1.88, "Si5–H6": 1.51, "Si5–C7": 1.88, "Si5–C11": 1.88}, "bader_charge_e": -0.04, "bader_charges_e": {"C1": -0.71, "Si5": 2.74, "C7": -0.71, "C11": -0.71}, "work_function_eV": {"the_layer_alone": 5.23, "with_it": 4.95}, "wavenumbers_cm-1": "27 36 45 51 62 71 143 158 164 200 201 234 595 597 603 662 693 696 824 825 840 867 871 1235 1235 1245 1398 1401 1402 1410 1411 1419 2077 2934 2935 2938 3004 3006 3007 3008 3010 3012", "structure_Å": "C1 0.00 0.00 5.23; H2 -0.14 0.08 6.32; H3 0.53 0.91 4.90; H4 -1.00 0.00 4.76; Si5 0.98 -1.54 4.79; H6 1.17 -1.56 3.30; C7 0.04 -3.11 5.27; H8 -0.11 -3.16 6.35; H9 0.60 -4.01 4.96; H10 -0.95 -3.14 4.78; C11 2.67 -1.51 5.60; H12 2.58 -1.50 6.70; H13 3.24 -0.61 5.31; H14 3.27 -2.39 5.32"}, "doubts": ["Some of these results are doubtful; see the notes after them."], "notes_on_the_results": {"doubts": ["On PET-MAD 38 of 112 starts of SiH(CH3)3* on the clean face broke up, so it may split as it lands. Its state is only the lowest that stayed whole."]}, "run_times": ["a search for a fragment's layers with the learned potential PET-MAD (114 atoms): 1,962 s on 16 vCPUs (AMD EPYC).", "anneals by molecular dynamics, and relaxations with a learned potential, and not DFT (104 atoms): 110 s on one shared H100.", "relaxations with a learned potential, and not DFT, 2 runs (104 to 118 atoms): 1 to 33 s each on one shared H100.", "rev-vdW-DF2 relaxation of a slab in our DFT code, 9 runs (104 to 118 atoms): 64 to 1,148 s each on 16 vCPUs (AMD EPYC, Intel Xeon).", "rev-vdW-DF2 single point on a slab in our DFT code, with a search for lower electronic states, 4 runs (104 to 118 atoms): 59 to 1,582 s each on 16 vCPUs (AMD EPYC, Intel Xeon).", "a search for a fragment's poses with the learned potential PET-MAD (118 atoms): 1,010 s on 16 vCPUs (AMD EPYC).", "r²SCAN+rVV10 single point on a slab in our DFT code, with a search for lower electronic states, 2 runs (104 to 118 atoms): 380 to 576 s each on 16 vCPUs (AMD EPYC, Intel Xeon).", "optB88-vdW single point on a slab in our DFT code, with a search for lower electronic states, 2 runs (104 to 118 atoms): 145 to 212 s each on 16 vCPUs (Intel Xeon).", "RPBE single point on a slab in our DFT code, with a search for lower electronic states, 2 runs (104 to 118 atoms): 83 to 205 s each on 16 vCPUs (AMD EPYC, Intel Xeon).", "rev-vdW-DF2 force constants of an adsorbate by finite differences in our DFT code, 3 runs (118 atoms): 945 to 2,004 s each on 16 vCPUs (AMD EPYC, Intel Xeon)."]}